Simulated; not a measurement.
{"material": "amorphous SiO₂/largely crystalline HfO₂ with an oxide layer of 75% Ti and 25% Ta", "family": "dipole layers between amorphous silica and largely crystalline hafnia", "design": {"dopant": "Ti", "codopant": "Ta", "share": 25}, "added_cations_1e14_per_cm2": {"Ta": 1.81, "Ti": 5.44}, "method": "Learned potentials made this structure. NEP89 quenched the two films, and PET-MAD relaxed them, and then, with every mass set to 25 u, melted the middle of the stack at 5000 K, held it at 3200 K for 4.5 ps, cooled it to 1400 K in 9 ps and then to 100 K, and relaxed it. r²SCAN at 500 eV (PAW, Γ point, dipole correction) then relaxed it for up to 12 steps, towards 0.12 eV/Å. Atoms tagged 0 stayed where the potentials put them, and those tagged 2 moved as one body. The undoped stacks' and crystalline oxides' values were calculated beforehand in the DFT code, with the same PAW files. A threshold shift is the vacuum step of a blank, which is the same stack with a layer of HfO₂, less this stack's.", "check_against_measurements": "This method missed its check: for six elements, differences between mean shifts were 0.32 V off, where 0.25 was allowed and predicting no change gives 0.44. That supports a large change's direction, and not its size. The other quantities are unchecked. Measured with Ti alone, in other stacks: about +0.25 V for 1 nm of its oxide (Maeng et al., Applied Physics Letters 96, 082905, 2010).", "limits": "There is no silicon channel, gate metal or fixed charge, and the layer was put at the interface by hand. The potentials have no explicit long-range electrostatics. PET-MAD's energies favour large dipoles more than r²SCAN's do, so it probably exaggerates differences between layers. The slab's free faces can set its gap. The melt's height is fixed by an assumed volume for each oxide, which the added thickness mostly repeats.", "note": "This is one small glass. Its step scatters from glass to glass by 0.6 to 1.2 V, depending on the layer, so only the mean of many is a prediction. A state's shares are as the DFT code divides it among the atoms, and another division would give other shares.", "zero_of_the_shifts": "The blank only adds HfO₂ to HfO₂, which should shift nothing, yet its vacuum step lies 0.26 ± 0.05 V from that of the stack with no layer, for an unknown cause. So the zero of these shifts is unsure by about that much, and those from the blank were mostly more negative than the measured ones.", "threshold_shift_of_all_cells_V": {"mean": -0.002, "standard_error": 0.066, "cells": 128, "mean_from_the_stack_with_no_layer": 0.263}, "r2SCAN": {"vacuum_step_hafnia_less_silica_eV": -1.148, "slab_gap_eV": 2.864, "highest_filled_state_shares": {"O": 0.95, "Si": 0.0, "Hf": 0.05, "Ti": 0.0, "Ta": 0.0}, "lowest_empty_state_shares": {"O": 0.21, "Si": 0.0, "Hf": 0.01, "Ti": 0.73, "Ta": 0.04}, "threshold_shift_V": -0.217, "largest_force_left_eV_per_angstrom": 0.113, "dopants": {"Ta": {"effective_coordination_number": 5.11, "oxygen_bond_angstrom": 1.93, "share_of_its_oxygens_on_Si": 0.36, "share_of_its_oxygens_on_Hf": 0.36}, "Ti": {"effective_coordination_number": 4.16, "oxygen_bond_angstrom": 1.853, "share_of_its_oxygens_on_Si": 0.3, "share_of_its_oxygens_on_Hf": 0.57}}, "Si_O_Si_bridges": 41, "oxygens_on_one_Si": 14, "O_O_bonds": 0}, "structure_from_the_learned_potentials": {"cell_angstrom": [10.5, 10.5, 29.0], "elements": "O O O O O Si Si O Si Si Si Si O O O O O O Si O O O Si O Si Si O Si Si O O O O O O Si O O O O Si O O O O Si Si Si O O O Si Si Si O O O O O O O Si O O O Si O O Si Si O O Hf O O O Hf Hf O O O O Hf O O Hf O O Hf O Hf O O O Hf O O O O O Hf Hf O O O O O O O Hf O O O O O O O Hf Hf Hf Hf O O O O O Hf O O Hf Hf O O Hf Hf O O Hf Hf O Hf Hf O O O O Ti O Ti Ti O O O O O Ti Ta Ti Ta O O O O O O Ti O O O", "tags": "0001110111010010110000111011001110100011000101001010110000100111100011111221121121211121112222111222211222222112111211222111222222121121121112211111111111111111111111111", "positions_angstrom": [[0.65, 7.372, 8.519], [7.923, 1.244, 8.747], [8.606, 9.774, 5.734], [1.017, 5.945, 13.842], [3.179, 9.61, 10.097], [8.025, 6.73, 9.839], [7.054, 9.508, 6.177], [7.075, 6.997, 11.098], [7.991, 2.813, 9.08], [5.528, 6.632, 11.301], [3.577, 5.791, 7.109], [4.712, 9.413, 10.512], [9.646, 9.429, 8.042], [1.666, 3.479, 5.182], [9.122, 7.875, 10.038], [0.365, 2.667, 7.281], [0.584, 4.782, 9.501], [0.844, 4.615, 18.072], [6.63, 6.561, 6.912], [2.725, 1.775, 6.804], [2.504, 6.864, 6.51], [7.392, 6.573, 8.357], [2.985, 2.606, 11.593], [2.472, 2.874, 13.104], [5.841, 3.55, 11.124], [6.426, 0.661, 8.485], [5.565, 0.085, 9.745], [9.861, 4.348, 10.425], [10.016, 9.482, 6.474], [9.395, 3.806, 5.41], [9.265, 2.883, 10.098], [8.607, 5.269, 10.119], [4.842, 7.778, 10.344], [0.58, 0.2, 6.291], [4.61, 2.533, 11.489], [1.262, 1.297, 7.294], [8.175, 3.65, 7.723], [7.003, 2.709, 5.483], [6.528, 3.143, 9.706], [1.927, 6.338, 11.145], [0.353, 3.848, 6.134], [1.536, 0.612, 8.722], [5.041, 6.431, 7.201], [2.16, 1.252, 11.162], [3.737, 4.37, 6.364], [6.981, 3.359, 15.247], [5.783, 1.675, 5.793], [3.136, 2.977, 5.799], [10.284, 4.458, 11.977], [4.432, 2.27, 5.066], [5.02, 0.55, 14.244], [7.929, 3.869, 6.136], [2.086, 5.187, 9.937], [1.869, 0.014, 10.152], [6.676, 9.743, 7.75], [6.801, 7.912, 6.008], [5.627, 1.62, 7.427], [6.175, 0.134, 5.351], [4.995, 9.702, 12.065], [0.434, 5.36, 6.751], [0.163, 8.031, 6.057], [10.314, 8.581, 9.25], [0.625, 9.471, 10.348], [5.273, 5.073, 10.882], [6.694, 4.28, 20.102], [0.928, 6.899, 6.963], [2.892, 5.455, 8.541], [7.207, 5.324, 6.026], [5.989, 10.371, 13.151], [1.507, 6.984, 12.591], [2.642, 3.854, 10.639], [6.935, 8.758, 17.22], [8.482, 0.164, 19.593], [1.482, 0.145, 21.922], [10.227, 8.25, 23.932], [3.176, 4.204, 16.833], [1.584, 5.412, 16.478], [3.23, 1.562, 22.405], [0.247, 8.008, 12.786], [5.485, 3.825, 14.913], [6.731, 0.192, 23.876], [8.756, 8.455, 15.467], [10.228, 6.81, 22.408], [6.881, 9.401, 19.792], [3.487, 6.123, 15.466], [1.455, 1.999, 14.485], [4.978, 7.925, 22.118], [10.279, 6.339, 20.256], [1.445, 0.444, 19.782], [1.561, 1.593, 18.252], [4.979, 9.398, 23.506], [8.49, 5.396, 21.922], [3.229, 0.192, 23.878], [8.476, 7.922, 22.12], [8.443, 5.504, 19.823], [6.668, 6.754, 20.282], [10.144, 1.131, 20.304], [6.725, 8.251, 23.934], [4.979, 2.676, 22.115], [6.73, 5.441, 23.877], [4.979, 4.147, 23.505], [3.573, 0.058, 15.563], [4.658, 8.796, 19.055], [10.232, 5.441, 23.882], [3.229, 5.443, 23.88], [3.23, 8.252, 23.932], [8.49, 0.145, 21.922], [1.481, 5.395, 21.923], [10.231, 0.19, 23.88], [5.033, 4.972, 16.497], [7.32, 1.82, 14.824], [8.479, 2.673, 22.12], [3.326, 1.183, 20.246], [7.185, 0.742, 12.443], [8.062, 1.238, 18.068], [1.478, 7.923, 22.121], [4.619, 0.994, 17.936], [1.609, 5.499, 19.691], [3.228, 6.812, 22.407], [6.727, 6.812, 22.408], [1.479, 9.397, 23.507], [8.877, 3.866, 18.946], [1.783, 9.058, 19.451], [8.235, 6.823, 18.213], [4.984, 0.149, 21.921], [10.231, 3.0, 23.929], [8.48, 9.396, 23.507], [6.727, 3.002, 23.931], [1.482, 2.673, 22.118], [1.482, 4.146, 23.507], [3.256, 2.55, 18.043], [3.231, 3.001, 23.931], [6.688, 1.461, 20.205], [7.185, 2.95, 18.58], [6.728, 1.563, 22.406], [5.161, 3.67, 18.214], [0.144, 7.061, 16.249], [8.482, 4.147, 23.506], [4.859, 5.113, 19.8], [1.991, 0.125, 14.375], [5.122, 0.202, 19.714], [10.23, 1.56, 22.405], [4.98, 5.398, 21.921], [3.082, 4.018, 19.662], [9.577, 9.313, 18.445], [6.203, 6.488, 15.412], [4.151, 7.243, 14.241], [4.794, 8.68, 15.264], [8.048, 2.151, 13.171], [2.955, 8.271, 18.386], [2.847, 1.892, 15.979], [2.768, 7.771, 13.227], [8.21, 3.98, 14.335], [2.834, 9.243, 16.917], [7.036, 3.384, 12.208], [9.248, 8.01, 17.3], [9.991, 4.46, 13.833], [6.324, 7.866, 18.839], [6.712, 8.239, 15.429], [5.174, 6.683, 12.867], [9.001, 6.175, 13.974], [6.873, 9.142, 13.778], [5.235, 6.343, 18.134], [9.981, 2.353, 13.532], [3.307, 6.572, 20.287], [10.056, 7.474, 14.424], [7.164, 3.911, 16.744], [0.627, 3.889, 15.278], [2.181, 6.661, 18.012]]}, "structure_after_r2SCAN": {"cell_angstrom": [10.5, 10.5, 29.0], "elements": "O O O O O Si Si O Si Si Si Si O O O O O O Si O O O Si O Si Si O Si Si O O O O O O Si O O O O Si O O O O Si Si Si O O O Si Si Si O O O O O O O Si O O O Si O O Si Si O O Hf O O O Hf Hf O O O O Hf O O Hf O O Hf O Hf O O O Hf O O O O O Hf Hf O O O O O O O Hf O O O O O O O Hf Hf Hf Hf O O O O O Hf O O Hf Hf O O Hf Hf O O Hf Hf O Hf Hf O O O O Ti O Ti Ti O O O O O Ti Ta Ti Ta O O O O O O Ti O O O", "tags": "0001110111010010110000111011001110100011000101001010110000100111100011111221121121211121112222111222211222222112111211222111222222121121121112211111111111111111111111111", "positions_angstrom": [[0.65, 7.372, 8.519], [7.923, 1.244, 8.747], [8.606, 9.774, 5.734], [1.09, 5.948, 13.803], [3.215, 9.584, 10.055], [8.052, 6.732, 9.827], [7.054, 9.508, 6.177], [7.131, 6.954, 11.114], [8.003, 2.812, 9.08], [5.58, 6.636, 11.336], [3.577, 5.791, 7.109], [4.74, 9.422, 10.525], [9.646, 9.429, 8.042], [1.666, 3.479, 5.182], [9.122, 7.9, 10.029], [0.365, 2.667, 7.281], [0.632, 4.729, 9.486], [0.884, 4.658, 18.067], [6.63, 6.561, 6.912], [2.725, 1.775, 6.804], [2.504, 6.864, 6.51], [7.392, 6.573, 8.357], [3.043, 2.591, 11.592], [2.511, 2.868, 13.095], [5.882, 3.568, 11.15], [6.426, 0.661, 8.485], [5.583, 0.097, 9.752], [9.895, 4.337, 10.405], [10.016, 9.482, 6.474], [9.395, 3.806, 5.41], [9.28, 2.878, 10.091], [8.675, 5.284, 10.061], [4.903, 7.791, 10.389], [0.58, 0.2, 6.291], [4.67, 2.533, 11.515], [1.262, 1.297, 7.294], [8.175, 3.65, 7.723], [7.003, 2.709, 5.483], [6.56, 3.169, 9.728], [1.96, 6.322, 11.126], [0.353, 3.848, 6.134], [1.536, 0.612, 8.722], [5.041, 6.431, 7.201], [2.247, 1.226, 11.149], [3.737, 4.37, 6.364], [7.049, 3.423, 15.239], [5.783, 1.675, 5.793], [3.136, 2.977, 5.799], [10.308, 4.469, 11.956], [4.432, 2.27, 5.066], [5.068, 0.617, 14.249], [7.929, 3.869, 6.136], [2.119, 5.159, 9.939], [1.914, 0.0, 10.136], [6.676, 9.743, 7.75], [6.801, 7.912, 6.008], [5.627, 1.62, 7.427], [6.175, 0.134, 5.351], [4.997, 9.756, 12.076], [0.434, 5.36, 6.751], [0.163, 8.031, 6.057], [10.326, 8.589, 9.248], [0.664, 9.463, 10.338], [5.287, 5.081, 10.931], [6.75, 4.333, 20.083], [0.928, 6.899, 6.963], [2.892, 5.455, 8.541], [7.207, 5.324, 6.026], [6.014, 10.428, 13.142], [1.553, 6.988, 12.564], [2.692, 3.826, 10.627], [6.998, 8.792, 17.205], [8.541, 0.211, 19.581], [1.537, 0.187, 21.91], [10.281, 8.292, 23.92], [3.226, 4.286, 16.857], [1.623, 5.457, 16.48], [3.284, 1.604, 22.393], [0.297, 8.018, 12.761], [5.549, 3.891, 14.919], [6.785, 0.234, 23.865], [8.804, 8.49, 15.443], [10.282, 6.852, 22.396], [6.938, 9.446, 19.771], [3.539, 6.192, 15.461], [1.512, 2.022, 14.509], [5.032, 7.967, 22.106], [10.329, 6.386, 20.244], [1.51, 0.496, 19.77], [1.62, 1.63, 18.23], [5.033, 9.44, 23.495], [8.544, 5.438, 21.91], [3.283, 0.234, 23.866], [8.53, 7.964, 22.108], [8.498, 5.546, 19.818], [6.723, 6.802, 20.272], [10.204, 1.169, 20.284], [6.779, 8.293, 23.923], [5.033, 2.718, 22.103], [6.785, 5.483, 23.865], [5.034, 4.19, 23.494], [3.674, 0.145, 15.632], [4.719, 8.848, 19.058], [10.286, 5.483, 23.87], [3.284, 5.485, 23.868], [3.284, 8.294, 23.921], [8.544, 0.187, 21.91], [1.536, 5.437, 21.911], [10.286, 0.232, 23.868], [5.074, 5.039, 16.489], [7.365, 1.876, 14.819], [8.534, 2.716, 22.108], [3.386, 1.244, 20.226], [7.196, 0.802, 12.413], [8.116, 1.272, 18.056], [1.533, 7.965, 22.11], [4.654, 1.0, 17.901], [1.657, 5.554, 19.679], [3.282, 6.855, 22.395], [6.781, 6.854, 22.396], [1.534, 9.44, 23.496], [8.943, 3.907, 18.953], [1.84, 9.112, 19.434], [8.28, 6.86, 18.204], [5.038, 0.191, 21.91], [10.285, 3.043, 23.917], [8.534, 9.438, 23.495], [6.782, 3.044, 23.919], [1.536, 2.715, 22.106], [1.536, 4.189, 23.495], [3.311, 2.608, 18.037], [3.286, 3.043, 23.92], [6.74, 1.502, 20.186], [7.251, 2.994, 18.569], [6.783, 1.606, 22.394], [5.218, 3.699, 18.2], [0.19, 7.116, 16.229], [8.537, 4.189, 23.495], [4.911, 5.154, 19.793], [2.071, 0.154, 14.468], [5.173, 0.247, 19.704], [10.285, 1.602, 22.394], [5.035, 5.44, 21.909], [3.133, 4.075, 19.65], [9.618, 9.349, 18.429], [6.27, 6.55, 15.418], [4.178, 7.32, 14.231], [4.841, 8.747, 15.26], [8.093, 2.173, 13.161], [3.019, 8.302, 18.39], [2.926, 1.989, 15.975], [2.815, 7.794, 13.17], [8.279, 4.024, 14.331], [2.919, 9.269, 16.924], [7.086, 3.435, 12.231], [9.28, 8.051, 17.286], [10.059, 4.484, 13.819], [6.384, 7.917, 18.834], [6.759, 8.298, 15.409], [5.251, 6.725, 12.904], [9.081, 6.199, 13.982], [6.923, 9.219, 13.762], [5.271, 6.396, 18.131], [10.033, 2.376, 13.538], [3.366, 6.623, 20.267], [10.105, 7.524, 14.41], [7.245, 3.954, 16.742], [0.691, 3.924, 15.27], [2.211, 6.712, 18.004]]}, "run_times": ["melt and quench of 2 cells with the learned potential PET-MAD, 64 runs (169 atoms): 2,321 to 8,262 s each on 4 vCPUs (AMD EPYC, Intel Xeon).", "r²SCAN relaxation, 128 runs (169 atoms): 108 to 1,834 s each on 16 vCPUs (AMD EPYC, Intel Xeon).", "HSE06 single point, 4 runs (169 atoms): 456 to 996 s each on 16 vCPUs (AMD EPYC, Intel Xeon)."]}